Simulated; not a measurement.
{"formula": "Cu5Mn2O2(PO4)4", "space_group": "C2", "property": "refractive index and optical absorption", "method": {"name": "r²SCAN+U by independent particles, moved to HSE06's gap, without excitons, local fields, phonons or spin–orbit coupling", "program": "dft", "known_error": "We have no test on magnets, and in our tests on 54 other crystals with direct gaps over 1.2 eV, it missed the refractive index measured below the gap by 3% on average."}, "notes": ["HSE06 can hold up moments and open a false gap in a compound that is really a metal, as many with one d electron or a mixed valence are.", "The onsets share the error of HSE06's gap. In our tests on 44 magnetic insulators of 3d metals, HSE06 missed the measured gap, mostly an edge of absorption, by 0.7 eV on average, and was usually too wide.", "The remaining notes are on the crystal's structure and ground state.", "r²SCAN+U can choose the wrong magnetic order, or give one to a crystal that really has none."], "caution": "Some of these results are doubtful; see the notes after them.", "structure": {"cell": {"a": 12.848, "b": 6.713, "c": 8.169, "beta": 111.95}, "sites": [["Cu", "2a", 0, 0, 0], ["Cu", "4c", 0.1232, 0.3192, 0.7588], ["Cu", "4c", 0.1259, 0.8355, 0.7607], ["Mn", "4c", 0.1039, 0.5756, 0.4585], ["P", "4c", 0.1282, 0.0705, 0.4161], ["P", "4c", 0.16, 0.5788, 0.0874], ["O", "4c", 0.0276, 0.0619, 0.2367], ["O", "4c", 0.0613, 0.5766, 0.661], ["O", "4c", 0.1138, 0.2575, 0.5152], ["O", "4c", 0.1169, 0.7767, 0.986], ["O", "4c", 0.1176, 0.3897, 0.981], ["O", "4c", 0.1195, 0.8873, 0.5241], ["O", "4c", 0.1278, 0.5804, 0.2475], ["O", "4c", 0.209, 0.081, 0.8545], ["O", "4c", 0.2371, 0.0709, 0.3822]], "relaxed_in": "r²SCAN+U (U = 1.7 eV on Mn)", "starting_structure": "a guess, made by putting other elements into another crystal's structure, and relaxing or resizing it with learned potentials"}, "values": {"refractive_index_at_long_wavelengths": 1.93, "electronic_permittivity": 3.72, "refractive_index_at_589_nm": 2.04, "refractive_index_at_589_nm_by_polarisation": {"at 7° from a": 1.96, "along b": 2.0, "nearly perpendicular to the ab plane": 2.16}, "birefringence_at_long_wavelengths": 0.149, "birefringence_at_589_nm": 0.197, "abbe_number": null, "onset_of_direct_absorption_at_1_per_μm_eV": 2.48, "onset_above_band_gap_eV": 0.13, "onset_of_direct_absorption_at_10_per_μm_eV": 2.92, "direct_absorption_at_589_nm_per_μm": 0, "efficiency_of_an_ideal_solar_cell_0.5_μm_thick_by_direct_absorption_percent": 12.0}, "ground_state": {"method": "r²SCAN+U", "program": "dft", "energy_above_hull_meV_per_atom": 0, "magnetic_order": "antiferromagnetic"}, "notes_on_the_results": {"notes": ["Every transition is moved up by 1.92 eV, which makes the least direct gap 2.48 eV, as in HSE06. The band gap in HSE06 is 2.35 eV, and without phonons nothing is absorbed between the two.", "The transition across r²SCAN+U's least direct gap is weak: its Kane energy 2|p|²/m is 0.01 eV, as a mean over polarisations. No transition at that point up to 3.0 eV higher has a mean Kane energy of 1 eV.", "The polarisations' onsets lie close together: their spread, from where one reaches 1 per μm to where all do, is 0.01 eV.", "Up to 9 eV, the mean ε₂, smoothed, has 5 peaks, of which the lowest in energy and the most prominent are 1.1 at 2.9 eV, 2.0 at 3.8 eV, 2.1 at 5.2 eV and 1.6 at 8.2 eV.", "The mean index rises by 0.0723 from 656 to 486 nm, for an Abbe number of 14.4, which doesn't count, since the crystal absorbs at or near those wavelengths.", "Sunlight (AM1.5G) offers 8.1 mA/cm² above the band gap of 2.35 eV, of which a film 500 nm thick on a mirror, with no reflection at its front, absorbs 6.4 by direct transitions. With only the radiative loss of a perfect absorber with that gap, a film's efficiency would be 12.0%. That is as uncertain as the absorption near the edge.", "The shift exceeds the gap that it corrects, so the strength of the absorption near the edge is uncertain. Where that absorption is strong, the index is uncertain too, even at long wavelengths. In a magnet one shift for all transitions is crude, and those within an ion's own shell, which colour many such crystals, are missing.", "The remaining notes are on the crystal's structure and ground state.", "The crystal's relaxation began in space group C2/m with 29 atoms in the primitive cell, and didn't keep that symmetry.", "The crystal has moments on Cu, which has no U, and in our tests on such compounds the gap in r²SCAN+U was typically a third of HSE06's."]}, "run_times": {"this_property": ["HSE06 single point with band energies (58 atoms, 9 k-points, bands at 6 k-points, spin-polarised): 3.7 min on 32 vCPUs (AMD EPYC).", "r²SCAN+U single point with independent-particle optics, 2 runs (58 atoms, 72 k-points, spin-polarised): 8.4 min (1 k-point for the optics, 91 empty bands) and 3.6 h (171 empty bands) on 16 vCPUs (AMD EPYC).", "Together these used 62 vCPU-hours."]}}